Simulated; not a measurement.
{"formula": "La3PO3", "space_group": "C2/m", "property": "band gap under pressure", "method": {"name": "r²SCAN, from cells of slightly less and more volume with the shape and atoms relaxed, at 0 K", "program": "dft", "known_error": "In our tests of r²SCAN on nine mostly stiff crystals without moments, the gap's dE/d ln V was on average 1.0 eV from the measured one and its dE/dP 7 meV per GPa, though a soft crystal's error per GPa can be many times that."}, "notes": ["The remaining notes are on the crystal's structure and ground state.", "The gap in r²SCAN is typically 20 to 30% too narrow, by our tests."], "caution": "Some of these results are doubtful; see the notes after them.", "structure": {"cell": {"a": 13.786, "b": 3.959, "c": 12.097, "beta": 118.63}, "sites": [["La", "4i", 0.1164, 0, 0.4542], ["La", "4i", 0.1286, 0, 0.8807], ["La", "4i", 0.3435, 0, 0.7921], ["P", "4i", 0.3707, 0, 0.3172], ["O", "4i", 0.0634, 0, 0.2097], ["O", "4i", 0.3126, 0, 0.5864], ["O", "4i", 0.3391, 0, 0.9923]], "relaxed_in": "r²SCAN", "starting_structure": "a calculated one from the Open Quantum Materials Database"}, "values": {"gap_slope_with_pressure_meV_per_GPa": -2.2, "gap_slope_with_log_volume_eV": 0.19, "least_direct_gap_slope_with_log_volume_eV": 0.4, "hydrostatic_bulk_modulus_GPa": 87.3}, "ground_state": {"method": "r²SCAN", "program": "dft", "energy_above_hull_meV_per_atom": 50, "band_gap_eV": 1.45, "magnetic_order": "none"}, "notes_on_the_results": {"notes": ["With 2% less and more volume (steps of 0.02 in ln V), and the shape and atoms relaxed, the pressure changes by +1.82 and −1.67 GPa, which is a bulk modulus of 87.3 GPa. Each 1% of volume changes a by 0.43%, b by 0.27% and c by 0.25%, and the angles too.", "The r²SCAN gap changes by −4 meV when squeezed and by +3 meV when stretched, so dE/d ln V is 0.19 eV and dE/dP is −2.2 meV per GPa.", "The least direct gap changes by −9 meV when squeezed and by +8 meV when stretched, so its dE/d ln V is 0.40 eV and its dE/dP is −4.6 meV per GPa.", "A slope of under 1 eV in the volume is within the method's error, so even its sign is unsure."]}, "run_times": {"this_property": ["r²SCAN relaxation in a fixed cell, 9 runs (14 atoms, 135 k-points): from 12 s (3 steps) to 31 s (5 steps) on 16 vCPUs (AMD EPYC), summing to 3.0 min.", "r²SCAN single point with band energies, 3 runs (14 atoms, 36 k-points, bands at 38 k-points): 18 to 24 s each on 4 vCPUs (AMD EPYC), summing to 64 s.", "Together these used 52 vCPU-minutes."]}}